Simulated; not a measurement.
{"formula": "Th(SO4)(TeO3)", "space_group": "P2_1/c", "property": "spin–orbit splittings at the band edges", "method": {"name": "r²SCAN with spin–orbit coupling", "program": "dft", "known_error": "In our tests on 11 semiconductors with no atom heavier than tellurium, r²SCAN's split-off energies were typically 5% under the measured ones (in Carrier and Wei, arXiv:cond-mat/0403409), while its gaps are usually too narrow, and its spin splittings have had only one test against measurement (Sakano et al., arXiv:1205.3005)."}, "notes": ["The bands, and so the gap, were made self-consistent with spin–orbit coupling, with no atom moved.", "The crystal has an inversion, which with time reversal keeps every level twofold, so no band's spins are split.", "Coordinates of k are in the reciprocal axes of the conventional cell.", "The remaining notes are on the crystal's structure and ground state.", "The gap in r²SCAN is typically 20 to 30% too narrow, by our tests."], "values": {"r²SCAN_gap_without_the_coupling_eV": 4.79, "r²SCAN_gap_with_the_coupling_eV": 4.71, "valence_top_at": "Γ", "conduction_bottom_at": "zone-boundary point k = (0.5, 0, 0)", "valence_spin_splitting_meV": 0, "valence_spin_splitting_coefficient_α_eV_Å": 0, "conduction_spin_splitting_meV": 0, "conduction_spin_splitting_coefficient_α_eV_Å": 0}, "structure": {"cell": {"a": 7.058, "b": 9.672, "c": 8.831, "beta": 103.86}, "sites": [["Th", "4e", 0.2072, 0.0345, 0.3727], ["Te", "4e", 0.3463, 0.0937, 0.7811], ["S", "4e", 0.1123, 0.6849, 0.5176], ["O", "4e", 0.0445, 0.6006, 0.3768], ["O", "4e", 0.0534, 0.2329, 0.9202], ["O", "4e", 0.1089, 0.0531, 0.6348], ["O", "4e", 0.2303, 0.699, 0.9835], ["O", "4e", 0.2432, 0.5995, 0.6402], ["O", "4e", 0.3472, 0.2149, 0.2711], ["O", "4e", 0.4643, 0.0611, 0.6146]], "relaxed_in": "r²SCAN", "starting_structure": "a measured one from the Crystallography Open Database"}, "ground_state": {"method": "r²SCAN", "program": "dft", "energy_above_hull_meV_per_atom": 0, "magnetic_order": "none"}, "notes_on_the_results": {"notes": ["Without the coupling, neither edge is a threefold level that lies clear of the other bands, so no split-off energy is given.", "The remaining notes are on the crystal's structure and ground state.", "Another structure of this formula, a measured one (COD 4334439) in space group P2_1/c too but with its atoms arranged differently, lies 8 meV per atom above the crystal."]}, "run_times": {"this_property": ["r²SCAN+SOC single point with band energies (40 atoms, 20 k-points, with a search for the band edges over many further k-points): 43 s on 16 vCPUs (AMD EPYC)."]}}